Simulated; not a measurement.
{"formula": "Pd5Ag2Zn", "space_group": "I4/mmm", "property": "optical response and colour of a metal", "method": {"name": "r²SCAN", "program": "dft", "known_error": "In our tests on 21 metals, its reflectance near 633 nm missed the measured one by 4 percentage points in the median, but by 19 to 28 in copper, TiN and AuAl₂, and in an earlier test by 38 in VN."}, "notes": ["The spectrum is that of independent particles, without local fields or spin–orbit coupling. The free electrons' damping isn't calculated, but taken as 0.1 eV. The transitions between bands are smeared by 0.1 eV, and their lifetimes, which would smooth peaks and dips, are left out.", "A reflectance is a flat surface's at normal incidence, and the colour is that of its mirror reflection in daylight. They and ε are means over polarisations. The film is free-standing and has that mean ε, and the sunlight is AM1.5G. The sphere is far smaller than the wavelength, and a value for a range is a mean over photon energy.", "r²SCAN puts the filled d bands of Ag too high, so any transitions from them begin too low, in a true metal by some tenths of an eV.", "The lowest plasmon is taken as the first energy at which ε₁ rises through zero with an ε₂ under 2, or under 5 if that zero is sharp."], "structure": {"cell": {"a": 5.633, "c": 7.692}, "sites": [["Pd", "2a", 0, 0, 0], ["Pd", "8f", 0.25, 0.25, 0.25], ["Ag", "4c", 0, 0.5, 0], ["Zn", "2b", 0, 0, 0.5]], "relaxed_in": "r²SCAN", "starting_structure": "a calculated one from the Alexandria database"}, "values": {"unscreened_plasma_energy_of_free_electrons_eV": 5.21, "least_unscreened_plasma_energy_over_polarisations_eV": 5.16, "polarisation_of_plasmon_and_onset": "none, as they are those of the mean ε", "lowest_plasmon_eV": null, "interband_onset_eV": null, "reflectance_percent": {"450 nm": 56, "550 nm": 63, "633 nm": 64, "650 nm": 65}, "permittivity_at_633_nm": {"ε1": -9.5, "ε2": 17}, "interband_ε2": {"0.5 eV": 100, "0.75 eV": 52, "1 eV": 32, "1.25 eV": 28, "1.5 eV": 23, "2 eV": 16, "3 eV": 9.1, "5 eV": 4.8}, "plasmonic_quality_−ε1/ε2_at_633_nm": 0.57, "colour_CIELAB": {"L*": 83, "a*": -1, "b*": 6, "C*": 6}, "sunlight_absorbed_by_an_opaque_piece_percent": 31, "daylight_through_a_10_nm_film_percent": 28, "width_of_hyperbolic_range_eV": 0.0, "absorption_of_a_small_sphere_in_water_um2_per_um3": {"400 to 700 nm": 21, "700 to 1350 nm": 4.3}, "mean_interband_ε2_from_800_to_2500_nm": 41}, "ground_state": {"method": "r²SCAN", "program": "dft", "energy_above_hull_meV_per_atom": 53, "magnetic_order": "none"}, "notes_on_the_results": {"notes": ["The mean ε₁ first rises through zero at 7.10 eV, but with an ε₂ of 2.6 that is too damped to count as a plasmon. With such a loss a zero counts only if its width is under a fifth of its energy, and this one's width is 4.98 eV. The mean ε has no plasmon up to 24 eV.", "The mean ε₂ of the transitions between bands is already over 1 at 0.3 eV, the lowest energy that is looked at, so no onset is given.", "At 633 nm, depending on the polarisation, it reflects 63% across c and 66% along c, a contrast of 3 points.", "The absorption of a small sphere of it in water has no strong, clear peak between 0.5 and 5 eV, but rises to 98 μm² per μm³ by 5 eV. The sphere's plasmon needs ε₁ near −3.5 and a small ε₂.", "From 7.07 eV to 7.23 eV, ε₁ is negative for one polarisation and positive for another. But to count as hyperbolic it has to be larger in size than ε₂ in both, and no such range is 0.05 eV wide. Within that stretch it comes nearest at 7.13 eV, where ε is 0.08 + 2.5i across c and −0.08 + 2.6i along c."]}, "run_times": {"this_property": ["r²SCAN single point with independent-particle optics (8 atoms, 8×8×8 k-mesh, 135 bands, k·p interpolation between the k-points): 2.4 min on 4 vCPUs (Intel Xeon)."]}}